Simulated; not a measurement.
{"formula": "Mg7Ga", "space_group": "I4/mmm", "property": "orbital make-up of the electronic states", "method": {"name": "r²SCAN, with Löwdin's projections of the states", "program": "our DFT code", "known_error": "In our tests on 61 crystals, our DFT code and VASP agreed within 0.05 eV on a centre and 1 point on a share nine times in ten, but another choice of orbitals often changes a share by 10 to 60% of itself, and typically moves a centre by 0.1 eV, or by 0.3 for an early metal's d and 0.7 for a metal's p."}, "notes": ["Our DFT code projects the states on free atoms' orbitals, made orthogonal by Löwdin's method, and our own script averages over energy, so counts and shares are approximate.", "A shell's centre is the mean energy of the middle 80% of its filled states, over all its element's atoms, and its marks are the means around their 10% and 90% points. Its count includes its share of the bonds, so a formally empty shell has one too.", "Energies are from the Fermi level, and states are counted down to −17 eV. A shell may have gaps between its marks, so its centre is a mean and needn't be a level. Weight in a distant band can pull a mark far out, and the centre too.", "Densities of states are of both spins, and are converged to about 5%, except beside narrow peaks and in dips. Those at the Fermi level are averaged over about 0.1 eV, so beside a steep edge they take in its tail."], "caution": "Some of these results are doubtful; see the notes after them.", "structure": {"cell": {"a": 4.387, "c": 17.762}, "sites": [["Mg", "2a", 0, 0, 0], ["Mg", "4e", 0, 0, 0.2479], ["Mg", "8g", 0, 0.5, 0.1192], ["Ga", "2b", 0, 0, 0.5]], "relaxed_in": "r²SCAN", "starting_structure": "a calculated one from the Alexandria database"}, "values": {"filled_shells": {"Ga 4s": {"electrons_per_atom": 1.7, "centre_eV": -6.11, "lower_mark_eV": -8.0, "upper_mark_eV": -2.3}, "Ga 4p": {"electrons_per_atom": 3.7, "centre_eV": -2.47, "lower_mark_eV": -5.0, "upper_mark_eV": -0.6}}, "states_at_the_fermi_level_per_eV_per_atom": 0.36, "mean_states_per_eV_per_atom_in_ranges_from_the_fermi_level": {"−1.5 to 0 eV": 0.37, "−0.3 to 0 eV": 0.35, "0 to 0.3 eV": 0.39, "0 to 1.5 eV": 0.4}, "shares_at_the_fermi_level_percent": {"Ga 4p": 18, "Ga 4s": 2, "the rest": 80}, "states_at_the_fermi_level_per_eV_per_atom_of_its_element": {"Ga 4s": 0.05, "Ga 4p": 0.53}}, "ground_state": {"method": "r²SCAN", "program": "our DFT code", "energy_above_hull_meV_per_atom": 36, "magnetic_order": "none"}, "notes_on_the_results": {"notes": ["Within 1.5 eV of the Fermi level the density of states, per eV and atom and averaged over about 0.1 eV, is highest (0.44) at +1.15 eV. Within 1.5 eV of the Fermi level it is lowest (0.34) at −1.20 eV.", "The rest of the states lies in shells that aren't named, such as most elements' outer s, or in no orbital, as between the atoms. At the Fermi level it is so large that the named shells are a poor description. Most metals' empty p shells aren't projected on, so their neighbours' counts and shares take in part of that weight."]}, "run_times": {"this_property": ["Our DFT code, r²SCAN single point with density of states (8 atoms, 8×8×8 k-mesh, 16×16×16 k-mesh for the density of states): 17 s on 16 vCPUs (AMD EPYC)."]}}